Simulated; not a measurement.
{"formula": "SrLaAgTe2S", "space_group": "Cmcm", "property": "band gap under pressure", "method": {"name": "r²SCAN+rVV10, from cells of slightly less and more volume with the shape and atoms relaxed, at 0 K", "program": "dft", "known_error": "In our tests of r²SCAN on nine mostly stiff crystals without moments, the gap's dE/d ln V was on average 1.0 eV from the measured one and its dE/dP 7 meV per GPa, though a soft crystal's error per GPa can be many times that."}, "notes": ["The slopes leave out spin–orbit coupling, which can change them.", "The remaining notes are on the crystal's structure and ground state.", "r²SCAN+rVV10 puts Cu's and Ag's filled d levels too high, so such a compound's gap is typically 0.6 to 1.1 eV too narrow, and can close.", "With spin–orbit coupling a gap in r²SCAN+rVV10 is usually too narrow, so it needn't be nearer the real one than the gap without."], "values": {"gap_slope_with_pressure_meV_per_GPa": -60.2, "gap_slope_with_log_volume_eV": 2.8, "least_direct_gap_slope_with_log_volume_eV": 1.58, "hydrostatic_bulk_modulus_GPa": 46.6}, "structure": {"cell": {"a": 4.44, "b": 14.531, "c": 10.882}, "sites": [["Ag", "4c", 0, 0.4805, 0.25], ["Sr", "4c", 0, 0.7257, 0.25], ["La", "4a", 0, 0, 0], ["Te", "8f", 0, 0.3483, 0.0644], ["S", "4c", 0, 0.0779, 0.25]], "relaxed_in": "r²SCAN+rVV10", "starting_structure": "a calculated one from the Open Quantum Materials Database"}, "ground_state": {"method": "r²SCAN+rVV10", "program": "dft", "energy_above_hull_meV_per_atom": 58, "band_gap_eV": 1.26, "band_gap_with_spin_orbit_eV": 1.11, "magnetic_order": "none"}, "notes_on_the_results": {"notes": ["With 2% less and more volume (steps of 0.02 in ln V), and the shape and atoms relaxed, the pressure changes by +0.98 and −0.89 GPa, which is a bulk modulus of 46.6 GPa. Each 1% of volume changes a by 0.33%, b by 0.37% and c by 0.31%.", "The r²SCAN+rVV10 gap changes by −56 meV when squeezed and by +56 meV when stretched, so dE/d ln V is 2.80 eV and dE/dP is −60.2 meV per GPa.", "The least direct gap changes by −32 meV when squeezed and by +31 meV when stretched, so its dE/d ln V is 1.58 eV and its dE/dP is −34.0 meV per GPa."]}, "run_times": {"this_property": ["r²SCAN+rVV10 relaxation in a fixed cell, 6 runs (12 atoms, 120 k-points): from 11 s (3 steps) to 23 s (5 steps) on 16 vCPUs (AMD EPYC), summing to 96 s.", "r²SCAN+rVV10 single point with band energies, 3 runs (12 atoms, 45 k-points, bands at 54 k-points): 10 to 11 s each on 16 vCPUs (AMD EPYC), summing to 31 s.", "Together these used 34 vCPU-minutes."]}}